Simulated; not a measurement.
{"formula": "Ba6CuAg2", "space_group": "P2_1/c", "property": "magnetic ground state among collinear orders", "method": {"name": "r²SCAN", "program": "dft", "known_error": "On metals with no moment on V to Ni or in an f shell in our tests, it told rightly whether a magnet has a net moment or is an antiferromagnet in 4 of 7, gave moments to 7 of 18 that have no magnetic order, and made weak magnets' moments several times too large. Its competing phases and elements may have used any of our builds. Put on one zero, their energies agreed within 0.13 meV per atom in nine of ten, but about one magnetic run in fifty ended in another state."}, "caution": "Some of these results are doubtful; see the notes after them.", "values": {"magnetic_order": "ferromagnetic", "kind_of_order_is_decided_in_this_method": false, "net_moment_μB_per_formula_unit": 0.62, "magnetisation_T": 0.018, "spin_polarisation_at_fermi_level_percent": -6, "list_of_orders": [{"order": "parallel spins", "energy_meV_per_magnetic_atom": 0}, {"order": "no moments", "energy_meV_per_magnetic_atom": 16.0}]}, "structure": {"cell": {"a": 8.004, "b": 8.786, "c": 13.964, "beta": 122.83}, "sites": [["Ba", "4e", 0.1057, 0.1794, 0.4342], ["Ba", "4e", 0.2562, 0.6683, 0.4271], ["Ba", "4e", 0.399, 0.0366, 0.2514], ["Cu", "2a", 0, 0, 0], ["Ag", "4e", 0.1873, 0.1196, 0.7402]], "relaxed_in": "r²SCAN", "starting_structure": "a calculated one from the Alexandria database"}, "ground_state": {"method": "r²SCAN", "program": "dft", "energy_above_hull_meV_per_atom": 36}, "notes_on_the_results": {"notes": ["By their coarse meshes of k-points, the list's energies can be several meV off.", "The polarisation is averaged over about 0.1 eV, and is negative since it favours the minority spin.", "The magnetic order is undecided, since a rougher run with opposed spins, which are slight within the atomic spheres, ended near or below parallel spins and wasn't followed up. The values are for the lowest of the other states. The moment lies between the atoms. DFT often gives a metal weak moments that the real one lacks, so this one's may not be real.", "No state is clearly lower than this one, of those found from seven collinear starts. The list's distances and energies, per magnetic atom, are from rougher runs with fewer k-points, on the structure relaxed from parallel spins. With the two compared states relaxed and with the full k-points, the best other state lies 14.2 meV per magnetic atom higher. Most of the moment lies outside the spheres of the atoms that count as magnetic, so these energies aren't couplings between those atoms' spins. One rougher run, whose opposed spins are slight within the atomic spheres, ended 2.3 meV per magnetic atom above parallel spins, and isn't counted among the other states. So parallel spins may lead by less or not at all. The atoms that count as magnetic here are 2/3 of the Ba."]}}